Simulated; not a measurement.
{"formula": "TiVSe4", "space_group": "P2/m", "property": "electric field gradients and quadrupole couplings", "method": {"name": "r²SCAN+rVV10", "program": "dft", "known_error": "In our tests on 74 crystals, none a known magnet or with a U, 83 quadrupole couplings lay typically 10% from the measured ones, but small ones can be far off, and in four salts with nearly degenerate d orbitals Fe's Mössbauer splittings were mostly 1.6 to 3 times too large."}, "notes": ["The gradients are for atoms at rest. Vzz is the tensor's principal value of largest size. A coupling is the size of eQVzz/h, for the isotope's tabulated quadrupole moment Q (Stone, IAEA, INDC(NDS)-0833, 2021). A site's number counts its element's sites in the structure's order.", "The gradients are those of the magnetic state, whose order, uneven filling of the orbitals or slight distortion can give a site a gradient or an asymmetry that the structure's symmetry forbids. Where it makes a site's atoms differ, the largest is given. An NQR line leaves out the hyperfine field of that order, which would split it.", "The remaining notes are on the crystal's structure and ground state.", "Without a U, r²SCAN+rVV10 can turn an insulating sulfide or selenide with moments into a metal, as r²SCAN did GaV₄S₈ in our tests, though most such metals had no gap in HSE06 either.", "r²SCAN+rVV10 can give a metal moments that are too large, or that the real one lacks, and can choose the wrong order."], "caution": "Some of these results are doubtful; see the notes after them.", "structure": {"cell": {"a": 6.026, "b": 3.465, "c": 6.085, "beta": 90.24}, "sites": [["Ti", "1a", 0, 0, 0], ["V", "1e", 0.5, 0.5, 0], ["Se", "2m", 0.337, 0, 0.7498], ["Se", "2n", 0.1683, 0.5, 0.254]], "relaxed_in": "r²SCAN+rVV10", "starting_structure": "a calculated one from the Materials Project"}, "values": {"sites": {"Ti": {"Vzz_1e21_V_per_m2": -3.03, "asymmetry": 0.49, "isotope": "49Ti", "quadrupole_coupling_size_MHz": 18.1, "highest_NQR_line_MHz": 3.79}, "V": {"Vzz_1e21_V_per_m2": 3.19, "asymmetry": 0.41, "Vzz_axis": "along b", "isotope": "51V", "quadrupole_coupling_size_MHz": 4.01, "highest_NQR_line_MHz": 0.845}, "Se1": {"Vzz_1e21_V_per_m2": -5.92, "asymmetry": 0.17}, "Se2": {"Vzz_1e21_V_per_m2": -6.74, "asymmetry": 0.48}}}, "ground_state": {"method": "r²SCAN+rVV10", "program": "dft", "energy_above_hull_meV_per_atom": 11, "magnetic_order": "ferromagnetic"}, "notes_on_the_results": {"notes": ["By Löwdin's projections, V's d orbitals hold 3.74 electrons, and dxy + dx²−y² − (dxz + dyz)/2 − dz² is +0.15, with z along the axis of Vzz. These counts move charge from anions to cations, so they compare only between sites with like neighbours, and to about 0.03 electron. A positive imbalance makes Vzz more positive, but uneven p orbitals, which aren't counted, often outweigh it.", "At Ti, Se1 and Se2, a coarser mesh of k-points may change the gradient by up to a quarter, or by 0.04 × 10²¹ V/m² where it is small."]}, "run_times": {"this_property": ["r²SCAN+rVV10 single point with electric field gradients, 2 runs (6 atoms, spin-polarised): 54 s (1,458 k-points) and 2.3 min (3,060 k-points) on 16 vCPUs (AMD EPYC).", "r²SCAN+rVV10 single point (6 atoms, 640 k-points, spin-polarised): 36 s on 16 vCPUs (AMD EPYC).", "Together these used 61 vCPU-minutes."]}}